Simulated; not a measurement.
{"formula": "CeCrTiO6", "space_group": "P4_2nm", "property": "magnetic ground state among collinear orders", "method": {"name": "r²SCAN+U (U = 1 eV on Ce, 1 eV on Cr and 1.4 eV on Ti)", "program": "dft", "known_error": "On oxides and halides with a U in our tests, it told rightly whether a magnet has a net moment or is an antiferromagnet in 158 of 184, missed measured ordered moments by 0.3 μB on average, and gave an order to 10 of 11 that really have none."}, "notes": ["The moments are spins alone, and a site's is that within a sphere whose radius is about 0.4 of its atom's shortest bond.", "A label such as O3 counts that element's sites, in the structure's order."], "caution": "Some of these results are doubtful; see the notes after them.", "structure": {"cell": {"a": 4.7, "c": 9.52}, "sites": [["Ce", "2a", 0, 0, 0], ["Cr", "2a", 0, 0, 0.3284], ["Ti", "2a", 0, 0, 0.6618], ["O", "4c", 0.1748, 0.1748, 0.494], ["O", "4c", 0.2094, 0.2094, 0.1848], ["O", "4c", 0.2161, 0.2161, 0.8111]], "relaxed_in": "r²SCAN+U (U = 1 eV on Ce, 1 eV on Cr and 1.4 eV on Ti)", "starting_structure": "a calculated one from the Alexandria database"}, "values": {"magnetic_order": "ferromagnetic", "kind_of_order_is_decided_in_this_method": true, "net_moment_μB_per_formula_unit": 2.0, "magnetisation_T": 0.22, "site_moments_μB": {"Ce": 0.06, "Cr": 1.78, "Ti": 0.05, "O3": -0.1}, "list_of_orders": [{"order": "parallel spins", "energy_meV_per_magnetic_atom": 0}, {"order": "spins opposed in none of the Cr–Cr pairs at 4.70 Å and half at 5.81 Å", "energy_meV_per_magnetic_atom": 2.6}, {"order": "spins opposed in 1/4 of the Cr–Cr pairs at 4.70 Å and 1/4 at 5.81 Å", "energy_meV_per_magnetic_atom": 4.1}, {"order": "spins opposed in none of the Cr–Cr pairs at 4.70 Å and all at 5.81 Å", "energy_meV_per_magnetic_atom": 5.2}, {"order": "spins opposed in all of the Cr–Cr pairs at 4.70 Å and half at 5.81 Å", "energy_meV_per_magnetic_atom": 8.6}]}, "ground_state": {"method": "r²SCAN+U", "program": "dft", "energy_above_hull_meV_per_atom": 182}, "notes_on_the_results": {"notes": ["By their coarse meshes of k-points, the list's energies can be several meV off.", "This is the lowest state found from nine collinear starts. The list's distances and energies, per Cr, are from rougher runs with fewer k-points, on the structure relaxed from parallel spins. With the full k-points, and relaxed only where that promised a gain, the best other state of short period (spins opposed in none of the pairs at 4.70 Å and all at 5.81 Å) lies 5.2 meV per Cr higher. An order that turns over less often, as with two layers up and two down, or unevenly, as with one spin in four, lies closer to parallel spins, at +2.6 meV per Cr with the full k-points, but isn't counted as the best other state. At least one more order whose period is longer than the shortest in its direction lies closer too, and isn't counted either. The list leaves out further states, from +7.3 up.", "The electrons with a U may settle in several states, and this is the lowest that a search found in this cell.", "In our tests on oxides of tetravalent or pentavalent Cr, so narrow a gap in r²SCAN with a U was typically a quarter of HSE06's. So it may be several times too narrow, though the only one that we could set against measurement was too wide."]}}